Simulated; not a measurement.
{"material": "amorphous Si₅₆B₂₉Al₁₅ oxynitride with 30% N", "family": "silicate glasses and oxynitrides", "design": {"base": "Si", "second": "B", "second_percent": 29, "third": "Al", "third_percent": 15, "fourth": null, "fourth_percent": 0, "nitrogen": 30}, "nominal_atomic_percent": {"Al": 5.89, "B": 11.38, "N": 18.23, "O": 42.53, "Si": 21.98}, "method": "One cell of this glass, which learned potentials quenched from the melt and DFT then relaxed. One cell's values scatter about the glass's. Springs kept the hot anions from pairing. So fast a quench leaves more disorder than a real glass has, and the composition may really crystallise or unmix. VASP then calculated the cells in r²SCAN+rVV10 at one k-point, without spin. A cell counts as relaxed if no force is over 0.15 eV/Å. A learned potential proposes how the ions follow a strain or a field, and directions in which it slides are pinned. That can leave one cell's modulus a fifth too high. The moduli are Voigt's averages, an upper bound. Neighbours are counted within 1.32 times the cation's usual distance to its three nearest anions, and their means are over the cations. The mean bond length averages each kind of bond's median. The formation energy is from the elements' crystals and molecules, whose runs had their own cutoff and k-meshes, with no correction. The electrons' responses are plain r²SCAN's. The spectrum is of independent electrons on a finer mesh, with the empty bands raised by HSE06's shift. Tauc's line is fitted where α is 30,000 to 200,000 per cm, and no gap is given where it ends well below the cells' lowest transitions. The index is at 633 nm, from ε∞ in a finite field, with that spectrum's dispersion.", "check_against_measurements": {"summary": "Against measurements on dense films and bulk glasses of oxides and oxynitrides, this method's mean error, and its root-mean-square error in a change, were: density 1% low and 5% (45 cases); Young's modulus 18% low and 21% (29 cases); index 1% high and 3% (34 cases); dielectric constant κ 3% low and 37% (76 cases); Tauc gap 13% low and 23% (31 cases, and 1 with no value). Over amorphous materials of all sorts, they were 1% high and 2% for 50 bond lengths, and 1% high and 13% for 53 coordination numbers. No formation energy or thermal conductivity was compared.", "properties": {"density": {"bar": "met", "least_change_taken_as_resolved": "12%"}, "Young's modulus": {"bar": "missed, with an error in a change of 21% (23% among films), against a bar of 11% and 64% for predicting no change", "least_change_taken_as_resolved": "26%"}, "refractive index": {"bar": "missed, with an error in a change of 4.1% among films, against a bar of 3.5% and 19% for predicting no change", "least_change_taken_as_resolved": "7%"}, "dielectric constant κ": {"bar": "missed, with an error in a change of 37% (45% among films), against a bar of 15% and 90% for predicting no change", "least_change_taken_as_resolved": "57%"}, "Tauc gap": {"bar": "missed, with an error in a change of 23%, against a bar of 9% and 39% for predicting no change", "least_change_taken_as_resolved": "26%"}, "mean bond length": {"bar": "missed, with an error in a change of 2.7% among films, against a bar of 2% and 22% for predicting no change", "least_change_taken_as_resolved": "4%"}, "mean coordination number": {"bar": "missed, with an error in a change of 13% (15% among films), against a bar of 10% and 69% for predicting no change", "least_change_taken_as_resolved": "17%"}}}, "caution": "Some of these results are doubtful; see the notes after them.", "atoms_in_the_cell": {"Al": 6, "B": 11, "N": 19, "O": 43, "Si": 23}, "density_g_per_cm3": 2.542, "youngs_modulus_gpa": 115.923, "mean_coordination": 3.675, "mean_bond_length_angstrom": 1.624, "formation_energy_ev_per_atom": -2.247, "static_dielectric_constant": 5.486, "refractive_index": 1.668, "tauc_gap_ev": 5.611, "bulk_modulus_gpa": 87.982, "shear_modulus_gpa": 45.268, "electronic_dielectric_constant": 2.733, "hse06_gap_between_levels_at_gamma_ev": 5.108, "failures": [], "structure_from_the_learned_potential": {"cubic_cell_side_angstrom": 10.705, "positions_angstrom": {"Al": [[3.004, 8.844, 9.067], [9.513, 2.474, 1.542], [4.08, 3.074, 1.022], [2.2, 0.553, 2.547], [4.648, 6.381, 2.66], [0.714, 4.946, 3.668]], "B": [[3.533, 7.778, 0.805], [3.6, 0.336, 0.179], [5.867, 10.361, 10.519], [9.281, 10.271, 7.567], [9.42, 8.463, 5.681], [10.672, 7.184, 3.917], [7.12, 2.582, 0.415], [4.824, 1.314, 6.156], [7.011, 4.849, 4.054], [2.788, 2.652, 6.266], [0.388, 6.501, 6.07]], "N": [[3.362, 3.751, 5.444], [9.019, 7.976, 9.565], [4.486, 7.955, 1.832], [10.272, 8.215, 1.285], [0.809, 10.183, 2.055], [9.624, 8.982, 7.007], [8.12, 8.543, 4.971], [5.112, 6.158, 8.172], [1.213, 5.568, 5.381], [7.734, 6.929, 7.364], [4.867, 10.533, 0.802], [0.197, 6.065, 10.341], [4.204, 4.754, 10.603], [1.336, 2.405, 6.391], [10.031, 6.117, 3.277], [10.363, 7.46, 5.322], [8.036, 10.286, 8.354], [5.944, 3.11, 0.62], [2.924, 1.571, 0.658]], "O": [[2.404, 5.712, 8.755], [1.552, 5.133, 2.087], [3.667, 1.721, 6.795], [0.256, 1.783, 0.954], [7.825, 4.528, 2.988], [1.094, 7.826, 3.457], [6.896, 5.345, 9.864], [9.264, 10.39, 0.148], [7.333, 2.063, 7.973], [5.795, 0.481, 9.422], [9.761, 3.123, 7.735], [8.655, 2.038, 2.938], [8.491, 6.314, 1.022], [6.163, 9.54, 3.191], [3.518, 10.214, 2.975], [3.839, 7.465, 10.145], [5.877, 5.607, 1.752], [4.063, 3.179, 2.754], [10.667, 6.52, 7.58], [4.054, 8.678, 7.724], [1.427, 8.154, 8.911], [5.651, 7.675, 5.852], [5.693, 0.456, 6.799], [8.315, 2.238, 0.236], [3.331, 6.587, 6.336], [2.208, 7.945, 0.974], [5.891, 4.167, 4.344], [1.993, 1.481, 3.958], [10.147, 0.585, 7.477], [1.498, 3.743, 10.6], [1.088, 1.77, 9.057], [6.859, 9.413, 10.638], [9.906, 4.247, 1.391], [7.37, 4.451, 7.433], [8.739, 9.93, 2.698], [7.664, 0.436, 4.731], [5.082, 1.773, 4.892], [8.27, 2.832, 5.557], [7.316, 5.976, 4.764], [3.641, 5.858, 3.909], [10.177, 1.12, 4.883], [2.996, 10.315, 9.933], [0.213, 3.34, 3.904]], "Si": [[4.56, 7.349, 7.007], [8.286, 9.539, 9.862], [1.065, 6.605, 8.947], [7.21, 7.28, 5.708], [4.571, 3.209, 4.28], [5.864, 4.838, 0.34], [1.082, 8.503, 1.983], [3.898, 5.879, 9.409], [1.413, 2.11, 10.603], [9.187, 7.61, 7.917], [8.959, 5.412, 2.278], [0.262, 1.989, 7.671], [0.715, 4.844, 0.757], [0.771, 2.1, 4.763], [4.805, 9.586, 2.272], [8.691, 1.662, 4.486], [9.892, 9.859, 1.561], [6.772, 5.704, 8.256], [8.227, 3.116, 7.158], [2.91, 5.424, 5.31], [9.654, 7.134, 0.204], [7.621, 9.777, 3.864], [6.685, 0.604, 8.068]]}}, "structure_relaxed_by_dft": {"cubic_cell_side_angstrom": 10.711, "positions_angstrom": {"Al": [[2.993, 8.853, 9.076], [9.509, 2.484, 1.529], [4.071, 3.085, 1.033], [2.193, 0.562, 2.549], [4.671, 6.387, 2.672], [0.736, 4.961, 3.645]], "B": [[3.544, 7.797, 0.81], [3.611, 0.336, 0.195], [5.88, 10.37, 10.543], [9.277, 10.275, 7.561], [9.437, 8.474, 5.68], [10.672, 7.19, 3.917], [7.107, 2.57, 0.407], [4.816, 1.301, 6.19], [7.013, 4.835, 4.052], [2.786, 2.653, 6.277], [0.395, 6.503, 6.055]], "N": [[3.363, 3.743, 5.445], [9.027, 7.978, 9.567], [4.506, 7.956, 1.831], [10.286, 8.226, 1.283], [0.799, 10.199, 2.07], [9.635, 8.992, 7.006], [8.126, 8.545, 4.973], [5.121, 6.171, 8.177], [1.22, 5.57, 5.375], [7.744, 6.932, 7.363], [4.878, 10.539, 0.816], [0.191, 6.062, 10.342], [4.204, 4.756, 10.606], [1.334, 2.409, 6.392], [10.045, 6.116, 3.274], [10.365, 7.458, 5.327], [8.034, 10.28, 8.358], [5.933, 3.105, 0.621], [2.914, 1.568, 0.671]], "O": [[2.403, 5.716, 8.754], [1.566, 5.139, 2.068], [3.665, 1.73, 6.83], [0.24, 1.784, 0.948], [7.837, 4.525, 2.987], [1.101, 7.818, 3.455], [6.903, 5.335, 9.867], [9.263, 10.394, 0.149], [7.353, 2.064, 7.956], [5.84, 0.529, 9.471], [9.775, 3.139, 7.74], [8.66, 2.041, 2.928], [8.493, 6.32, 1.025], [6.155, 9.55, 3.217], [3.503, 10.219, 2.962], [3.827, 7.468, 10.147], [5.883, 5.593, 1.761], [4.072, 3.157, 2.766], [10.672, 6.526, 7.59], [4.034, 8.68, 7.729], [1.417, 8.16, 8.928], [5.654, 7.683, 5.861], [5.687, 0.447, 6.838], [8.316, 2.268, 0.219], [3.334, 6.58, 6.342], [2.224, 7.986, 0.985], [5.917, 4.121, 4.359], [2.002, 1.496, 3.958], [10.12, 0.607, 7.473], [1.493, 3.736, 10.597], [1.083, 1.762, 9.061], [6.858, 9.402, 10.639], [9.913, 4.25, 1.39], [7.38, 4.459, 7.432], [8.729, 9.942, 2.693], [7.679, 0.44, 4.741], [5.068, 1.747, 4.916], [8.29, 2.852, 5.548], [7.288, 5.981, 4.752], [3.662, 5.847, 3.914], [10.189, 1.135, 4.873], [3.019, 10.316, 9.952], [0.229, 3.358, 3.89]], "Si": [[4.557, 7.357, 7.01], [8.288, 9.537, 9.869], [1.063, 6.608, 8.953], [7.214, 7.281, 5.708], [4.579, 3.188, 4.293], [5.864, 4.832, 0.34], [1.087, 8.524, 1.994], [3.902, 5.883, 9.413], [1.408, 2.103, 10.609], [9.201, 7.613, 7.917], [8.969, 5.417, 2.281], [0.26, 1.988, 7.672], [0.713, 4.844, 0.745], [0.777, 2.118, 4.76], [4.805, 9.587, 2.287], [8.697, 1.67, 4.48], [9.896, 9.865, 1.566], [6.78, 5.714, 8.258], [8.242, 3.129, 7.153], [2.918, 5.419, 5.312], [9.658, 7.14, 0.206], [7.623, 9.779, 3.875], [6.699, 0.611, 8.09]]}}, "notes_on_the_results": {"known_limit": "Over the 6 cells of amorphous Si₅₆B₂₉Al₁₅ oxynitride with 30% N, 9 of the 69 B atoms have only two neighbours. The learned potential's fast quench often leaves such atoms, so boron's coordination here, and the properties that depend on it, needn't be a real glass's."}, "run_times": ["melt and quench on the learned potential PET-MAD-S 1.6 (with VASP's single points, to correct its pressure), 6 runs (99 to 102 atoms): 7,046 to 8,603 s each on 4 vCPUs (AMD EPYC).", "r²SCAN+rVV10 relaxation in VASP, 6 runs (99 to 102 atoms): 215 to 395 s each on 16 vCPUs (AMD EPYC, Intel Xeon).", "r²SCAN response to a field in VASP, 4 runs (99 to 102 atoms): 615 to 1,383 s each on 16 vCPUs (AMD EPYC).", "r²SCAN+rVV10 force constants in VASP, 4 runs (99 to 102 atoms): 295 to 563 s each on 16 vCPUs (AMD EPYC, Intel Xeon).", "r²SCAN+rVV10 elastic constants in VASP, 6 runs (99 to 102 atoms): 548 to 1,250 s each on 16 vCPUs (AMD EPYC, Intel Xeon).", "HSE06 levels in VASP, 4 runs (99 to 102 atoms): 81 to 161 s each on 16 vCPUs (AMD EPYC, Intel Xeon).", "r²SCAN optical spectrum in VASP, 4 runs (99 to 102 atoms): 280 to 546 s each on 16 vCPUs (AMD EPYC, Intel Xeon).", "r²SCAN response to a field in VASP (again, by damped steps, as the Born charges had missed their sum rule) (102 atoms): 1,957 s on 16 vCPUs (AMD EPYC)."]}